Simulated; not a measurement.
{"property": "migration barrier, by several methods", "host": "ZnTe", "host_structure": "zinc-blende", "defect": "interstitial Ta", "charge": 2, "unpaired_electrons": 3, "definition": "The highest point of the lowest path that was found on which the guest can travel without end in at least one direction, counted from the defect's lowest form (a form is a relaxed local minimum), at a fixed charge and spin. As for diffusion in equilibrium, the path needn't pass through that form, though a guest that starts there has to get out of it first. The guest may take a host atom's site while that atom stays beside it (within 3.3 Å for the lowest form, unless the path has a lower one, and about 4.7 Å on the way, or 0.3 Å more in the larger cell). It leaves out the energy to form the defect, and any trapping at others. That path is r²SCAN's, for travel in all three dimensions. A rough first look in r²SCAN tried the charges +4, +3, +2, +1 and 0. This one was taken as the lowest of those over part of the gap. It needn't be the stable one at a given Fermi level.", "in_every_method": "The structures are r²SCAN's, in fixed supercells on the host's r²SCAN lattice, and the other methods' values are at those. A method shares the doubts of those that it builds on. There is no zero-point, thermal or spin–orbit term, and the two functionals have no added dispersion term. The number of unpaired electrons is held. A charged cell has a uniform background, and no correction, which would nearly cancel in a barrier.", "check_against_measurements": "Only the two functionals were set against measurements of anything like this defect. The search can miss a lower form or path, which no later method would mend, and a measured barrier can include trapping or be along a harder direction.", "methods": [{"method": "r²SCAN", "program": "dft", "how": "Plane-wave PAW DFT, on the host's r²SCAN lattice, with the supercell fixed and all atoms free. Forms were relaxed from many starts and joined by climbing-image elastic bands, in r²SCAN at 420 eV, in 64 sites with 2×2×2 k-points. The search then went on from its low forms and hops in 128 sites with one mean-value k-point. In all it took 134 relaxations and 64 bands in r²SCAN. r²SCAN's barrier is from single points on the deciding structures, at 520 eV with 2×2×2 k-points. Those runs were made earlier, and aren't among the times below.", "known_error": "It missed 10 loosely measured barriers of interstitials, most in nitrides, by 0.43 eV on average (at worst 1.15 too low).", "doubts": ["Some of these results are doubtful; see the notes after them."], "barrier_eV": 1.87, "notes_on_the_results": {"doubts": ["The search reached its limit of time before it had tried every likely hop, so a lower path is likelier than usual.", "If the spin changes on the way, to 1 unpaired electrons, the barrier in r²SCAN could be as low as 1.74 eV. The crossing between the spins wasn't calculated."]}}, {"method": "HSE06", "program": "dft", "how": "r²SCAN's value, plus the change from r²SCAN to HSE06 in self-consistent single points, in 64 sites at 520 eV with 2×2×2 k-points.", "known_error": "With its own structures it did about as well as r²SCAN on those.", "barrier_eV": 2.04}, {"method": "RPA+ on r²SCAN's orbitals", "program": "dft", "how": "r²SCAN's value, plus the change from r²SCAN to exact exchange with random-phase correlation and a local short-range correction, evaluated once on r²SCAN's orbitals. That is for the whole cell of 64 sites at 500 eV, without the cores' correlation, at the one k-point (½, ½, 0).", "known_error": "It wasn't checked on this sort of defect, and was no nearer than r²SCAN to other guests' measured barriers. Another k-point moved its change by up to 0.24 eV in a test with a small gap, and by 0.03 or less in four others.", "barrier_eV": 2.04, "each_run_with_its_scf": ["45.4 minutes on 60 vCPUs, with 40 GiB", "86.7 minutes on 60 vCPUs, with 40 GiB"]}, {"method": "RPA+ on HSE06's orbitals", "program": "dft", "how": "HSE06's value, plus the change from HSE06 to exact exchange with random-phase correlation and a local short-range correction, evaluated once on HSE06's orbitals. That is for the whole cell of 64 sites at 500 eV, without the cores' correlation, at the one k-point (½, ½, 0).", "known_error": "It wasn't checked on this sort of defect, and was no nearer than r²SCAN to other guests' measured barriers. Other k-points moved its change by up to 0.05 eV in five hops in Si and Ge.", "barrier_eV": 2.03, "each_run_with_its_scf": ["114.2 minutes on 60 vCPUs, with 57 GiB", "90.3 minutes on 60 vCPUs, with 57 GiB"]}, {"method": "CCSD(T) embedded in RPA+", "program": "dft", "how": "The value in RPA+ on HSE06's orbitals, plus the change when coupled cluster with singles, doubles and perturbative triples replaces it for a region around the defect, in the same cell and at the same k-point. It keeps about 8 to 11 virtual natural orbitals for each occupied one, with an MP2 correction for more. The rest of the crystal stays in RPA+.", "known_error": "It wasn't checked on this sort of defect, and was no nearer than r²SCAN to other guests' measured barriers. A larger region or more virtual orbitals moved it by up to 0.03 eV in five simple closed-shell hops.", "why_null": "It wasn't run, since a region of whole shells, with all the nearest neighbours of the atoms that change, would have over about 33 occupied orbitals, the limit that was set for these machines' memory.", "barrier_eV": null}], "structures": {"about": "r²SCAN's places in the smaller cell, in Å, of the atoms near the change, at the minimum and then at the saddle, where like atoms are paired by nearness. The saddle needn't lie beside the minimum, so the arrows needn't show a single hop, and an atom's periodic image may be nearer to the guest than the place that is shown.", "unit_cell_ang": [[6.114, 0.0, 0.0], [0.0, 6.114, 0.0], [0.0, 0.0, 6.114]], "supercell_ang": [[0.0, 0.0, 12.228], [12.228, 0.0, 0.0], [0.0, 12.228, 0.0]], "atoms": ["Ta 0.00 0.00 0.00 → 0.63 -0.75 -0.74", "Zn -1.64 -1.62 -1.64 → -1.81 -1.50 -1.62", "Te 0.00 -3.03 0.00 → 0.08 -3.24 0.13", "Te 3.03 0.00 0.00 → 3.14 -0.01 0.02", "Te 0.01 0.00 -3.04 → 0.03 0.10 -3.29", "Zn 1.63 -1.64 1.63 → 1.57 -1.61 1.82", "Zn 1.63 1.64 -1.63 → 1.56 1.76 -1.69", "Zn -1.64 1.63 1.64 → -1.52 1.49 1.54", "Te 0.00 0.00 3.04 → -0.01 0.01 3.13", "Te 0.00 3.04 0.00 → -0.01 3.03 -0.01", "Te -3.04 0.00 0.01 → -3.13 0.03 0.04"]}, "run_times": ["r²SCAN single point, in the DFT code, 2 runs (65 atoms): 86 to 162 s each on 16 vCPUs (AMD EPYC).", "HSE06 single point, in the DFT code, 2 runs (65 atoms): 373 to 546 s each on 16 vCPUs (AMD EPYC).", "HSE06 single point, in the DFT code (65 atoms): 968 s on 60 vCPUs (Intel Xeon).", "RPA+ single point on r²SCAN's orbitals, in the DFT code, 2 runs (65 atoms): 2,726 to 5,202 s each on 60 vCPUs (AMD EPYC, Intel Xeon).", "RPA+ single point on HSE06's orbitals, in the DFT code, 2 runs (65 atoms): 5,419 to 6,857 s each on 60 vCPUs (Intel Xeon)."]}